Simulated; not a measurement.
{"formula": "Y2AgCuO4", "space_group": "P-6m2", "property": "dielectric response", "method": {"name": "r²SCAN perturbation theory, at 0 K", "program": "dft", "known_error": "In our tests against measurements, in r²SCAN, electronic permittivities under 5, in transition metals' compounds, were typically 10% off (4 crystals), and static ones under 20 were 4% off (85, mostly measured at room temperature)."}, "notes": ["Our six compounds of Cu had electronic permittivities 15 to 38% too high.", "The indices and the reflectance, at normal incidence, hold well below the gap and above the vibrations, and the polarisability is by Clausius and Mossotti's relation. A single permittivity is a mean over directions, and the single index and the reflectance follow from the mean electronic permittivity. The principal indices are listed lowest first, and the birefringence is their spread.", "Tensors have x along a and y in the plane of a and b, and a Born tensor is that of the atom at its site's listed position, with a row for each direction of the field. An element's sites are numbered in the structure's order.", "The listed frequencies are harmonic, at Γ and transverse, with each degenerate set given once. Stability away from Γ wasn't calculated.", "The static permittivity is for a cell that keeps its shape, so it leaves out any part from a piezoelectric strain.", "The remaining notes are on the crystal's structure and ground state.", "r²SCAN binds monovalent Cu in oxides too weakly against divalent Cu and the metal, by about 0.1 eV for each Cu atom in our test against measurement. So it makes Cu₂O unstable against CuO and Cu, though the real one is stable.", "r²SCAN puts Cu's and Ag's filled d levels too high, so such a compound's gap is typically 0.8 to 1.5 eV too narrow, and can close."], "structure": {"cell": {"a": 3.518, "c": 11.87}, "sites": [["Ag", "1a", 0, 0, 0], ["Y", "2h", "1/3", "2/3", 0.2607], ["Cu", "1f", "2/3", "1/3", 0.5], ["O", "2g", 0, 0, 0.1734], ["O", "2i", "2/3", "1/3", 0.3476]], "relaxed_in": "r²SCAN", "starting_structure": "a calculated one from the Open Quantum Materials Database"}, "values": {"static_permittivity": 10.1, "electronic_permittivity": 4.63, "ionic_permittivity": 5.49, "refractive_index": 2.15, "principal_refractive_indices": [2.086, 2.185, 2.185], "birefringence": 0.099, "reflectance_below_the_gap": 0.134, "electronic_polarisability_Å3_per_formula_unit": 16.6, "static_permittivity_tensor": [[11.3, 0, 0], [0, 11.3, 0], [0, 0, 7.83]], "electronic_permittivity_tensor": [[4.77, 0, 0], [0, 4.77, 0], [0, 0, 4.35]], "born_charges_e": [{"site": "Ag", "mean": 0.74, "tensor": [[0.26, 0, 0], [0, 0.26, 0], [0, 0, 1.69]]}, {"site": "Y", "mean": 3.91, "tensor": [[4.19, 0, 0], [0, 4.19, 0], [0, 0, 3.35]]}, {"site": "Cu", "mean": 0.44, "tensor": [[-0.03, 0, 0], [0, -0.03, 0], [0, 0, 1.38]]}, {"site": "O1", "mean": -2.3, "tensor": [[-2.22, 0, 0], [0, -2.22, 0], [0, 0, -2.47]]}, {"site": "O2", "mean": -2.2, "tensor": [[-2.09, 0, 0], [0, -2.09, 0], [0, 0, -2.41]]}], "infrared_active_frequencies_cm-1": [77, 121, 183, 248, 323, 391, 551, 708], "permittivity_that_each_adds": [0.03, 0.53, 0.01, 0.52, 3.75, 0.01, 0.59, 0.04], "other_optical_frequencies_cm-1": [34, 182, 300, 372, 606, 678], "highest_polar_longitudinal_frequency_cm-1": 730}, "ground_state": {"method": "r²SCAN", "program": "dft", "energy_above_hull_meV_per_atom": 76, "magnetic_order": "none"}, "notes_on_the_results": {"notes": ["Of the 5.49 that the ions add to the mean permittivity, 3.75 comes from the vibration at 323 cm⁻¹ (kinetic energy 80% O and 18% Y), 0.59 from that at 551 cm⁻¹ (83% O) and 0.53 from that at 121 cm⁻¹ (71% Cu and 26% Y). The polar vibrations' mean frequency, weighted by what each adds and taken over inverse squares, is 257 cm⁻¹. That leaves out those under 121 cm⁻¹, which together add only 0.03.", "The lowest optical vibration's kinetic energy is 75% Y and 25% O, and the highest one's 83% O and 15% Cu."]}, "run_times": {"this_property": ["r²SCAN DFPT Γ-point phonons, permittivity and Born charges with their ground state (8 atoms, 192 k-points, further k-points of its own for the field's response): 37 s on 16 vCPUs (Intel Xeon)."]}}